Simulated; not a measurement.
{"formula": "C12H7Cl4NO2S", "space_group": "P-1", "property": "Bader charges", "method": {"name": "r²SCAN+rVV10, with Bader's analysis of the density", "program": "our DFT code", "known_error": "In our tests on over 100 crystals, our DFT code's and VASP's mean charges of an element differed by 0.01 e in the median, and by about 0.3 e at most, in perchlorates, where our DFT code's match a calculation with all the electrons."}, "notes": ["Sites are numbered by element in the order of the structure's list, and are given only where an element's atoms differ by 0.05 e or more.", "A Bader charge is not an oxidation state: in a salt it's usually smaller, and in an alloy it also counts how the atoms share the space.", "Our own script averages the atoms' charges, and gives any maximum of the density on a bond between two like atoms of a non-metal or metalloid to those atoms.", "The remaining notes are on the crystal's structure and ground state.", "In a crystal of molecules, the gap in r²SCAN+rVV10 was typically 35 to 45% narrower than by G₀W₀ in our tests."], "values": {"mean_charges_e": {"C": 0.06, "H": 0.17, "O": -1.39, "N": -1.46, "S": 3.2, "Cl": -0.22}, "charges_of_unlike_sites_e": {"C1": 0.03, "C2": 0.07, "C3": 0.06, "C4": 0.08, "C5": 0.01, "C6": 0.1, "C7": -0.16, "C8": 0.1, "C9": 0.03, "C10": 0.04, "C11": 0.0, "C12": 0.39, "H1": 0.1, "H2": 0.16, "H3": 0.09, "H4": 0.12, "H5": 0.09, "H6": 0.09, "H7": 0.51}, "mean_basin_volumes_Å3": {"C": 10.4, "H": 5.7, "O": 16.9, "N": 13.8, "S": 5.5, "Cl": 30.4}}, "structure": {"cell": {"a": 8.076, "b": 8.119, "c": 11.599, "alpha": 80.57, "beta": 74.24, "gamma": 77.26}, "sites": [["C", "2i", 0.0482, 0.0982, 0.2107], ["C", "2i", 0.0601, 0.1153, 0.8577], ["C", "2i", 0.0889, 0.9683, 0.8031], ["C", "2i", 0.1104, 0.7999, 0.1033], ["C", "2i", 0.2177, 0.0127, 0.1703], ["C", "2i", 0.239, 0.5026, 0.5297], ["C", "2i", 0.2508, 0.8631, 0.1168], ["C", "2i", 0.246, 0.3841, 0.4532], ["C", "2i", 0.3124, 0.6464, 0.4828], ["C", "2i", 0.3234, 0.4116, 0.331], ["C", "2i", 0.3936, 0.673, 0.3616], ["C", "2i", 0.3984, 0.5551, 0.285], ["H", "2i", 0.0223, 0.2137, 0.2529], ["H", "2i", 0.1688, 0.1635, 0.8687], ["H", "2i", 0.3081, 0.7366, 0.5433], ["H", "2i", 0.3276, 0.0608, 0.1794], ["H", "2i", 0.3244, 0.3216, 0.2713], ["H", "2i", 0.4549, 0.7828, 0.3273], ["H", "2i", 0.4794, 0.4761, 0.1148], ["O", "2i", 0.4283, 0.1425, 0.8898], ["O", "2i", 0.4803, 0.287, 0.0448], ["N", "2i", 0.4786, 0.5734, 0.161], ["S", "2i", 0.4704, 0.7566, 0.0771], ["Cl", "2i", 0.1408, 0.613, 0.041], ["Cl", "2i", 0.1425, 0.4728, 0.6817], ["Cl", "2i", 0.1582, 0.2027, 0.5069], ["Cl", "2i", 0.302, 0.8676, 0.7493]], "relaxed_in": "r²SCAN+rVV10", "starting_structure": "a measured one from the Crystallography Open Database"}, "ground_state": {"method": "r²SCAN+rVV10", "program": "our DFT code", "energy_above_hull_meV_per_atom": 284, "magnetic_order": "none"}, "notes_on_the_results": {"notes": ["The basins leave out 4% of the cell, where the density is under 0.001 electrons per bohr³."]}, "run_times": {"this_property": ["Our DFT code, r²SCAN+rVV10 single point with Bader charges (54 atoms, 75 k-points): 41 s on 16 vCPUs (AMD EPYC)."]}}